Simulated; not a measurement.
{"material": "amorphous SiO₂/largely crystalline HfO₂ with an oxide layer of Ce, at 3.6×10¹⁴ cations/cm²", "family": "thinner and thicker dipole layers between amorphous silica and largely crystalline hafnia", "design": {"dopant": "Ce", "codopant": null, "share": 50, "cations": 4}, "added_cations_1e14_per_cm2": {"Ce": 3.63}, "method": "Learned potentials made this structure. NEP89 quenched the two films, and PET-MAD relaxed them, and then, with every mass set to 25 u, melted the middle of the stack at 5000 K, held it at 3200 K for 4.5 ps, cooled it to 1400 K in 9 ps and then to 100 K, and relaxed it. r²SCAN at 500 eV (PAW, Γ point, dipole correction) then relaxed it for up to 12 steps, towards 0.12 eV/Å. Atoms tagged 0 stayed where the potentials put them, and those tagged 2 moved as one body. The undoped stacks' and crystalline oxides' values were calculated beforehand in the DFT code, with the same PAW files. A threshold shift is the vacuum step of a blank, which is the same stack with a layer of HfO₂, less this stack's. The blank's layer has as many cations as this one. What HSE06 adds to the blank is taken from a blank with eight. No cell was tested for whether bonds still join the silica to the hafnia.", "check_against_measurements": "At this dose the method failed its check. With La, Al and Y, mean shifts from the blank were 0.165 V off, where predicting no shift gives 0.166, though the three came out in the measured order. From the stack with no layer, which wasn't the check's zero, they were 0.05 V off. The measured values were interpolated or scaled from other doses, and the other elements and quantities are unchecked at this one. No measured shift was compared for Ce.", "limits": "There is no silicon channel, gate metal or fixed charge, and the layer was put at the interface by hand. The potentials have no explicit long-range electrostatics. PET-MAD's energies favour large dipoles more than r²SCAN's do, so it probably exaggerates differences between layers. The slab's free faces can set its gap. The melt's height is fixed by an assumed volume for each oxide, which the added thickness mostly repeats.", "note": "This is one small glass. Its step scatters from glass to glass by 0.6 to 1.2 V, depending on the layer, so only the mean of many is a prediction. A state's shares are as the DFT code divides it among the atoms, and another division would give other shares.", "zero_of_the_shifts": "The blank only adds HfO₂ to HfO₂, which should shift nothing, yet its vacuum step lies 0.21 ± 0.05 V from that of the stack with no layer, for an unknown cause. So the zero of these shifts is unsure by about that much, and those from the blank were mostly more negative than the measured ones.", "threshold_shift_of_all_cells_V": {"mean": -0.343, "standard_error": 0.061, "cells": 125, "mean_from_the_stack_with_no_layer": -0.133}, "r2SCAN": {"vacuum_step_hafnia_less_silica_eV": -2.292, "slab_gap_eV": 1.095, "highest_filled_state_shares": {"O": 0.94, "Si": 0.03, "Hf": 0.0, "Ce": 0.03}, "lowest_empty_state_shares": {"O": 0.04, "Si": 0.0, "Hf": 0.0, "Ce": 0.96}, "threshold_shift_V": 0.75, "largest_force_left_eV_per_angstrom": 0.094, "dopants": {"Ce": {"effective_coordination_number": 4.38, "oxygen_bond_angstrom": 2.173, "share_of_its_oxygens_on_Si": 0.89, "share_of_its_oxygens_on_Hf": 0.28}}, "Si_O_Si_bridges": 37, "oxygens_on_one_Si": 22, "O_O_bonds": 0}, "structure_from_the_learned_potentials": {"cell_angstrom": [10.5, 10.5, 28.0], "elements": "O Si Si Si O O O Si O O O O O O O Si O O Si Si O O Si O O Si O O Si O Si O Si O Si O O O Si O O O O O Si Si O O O Si O O O O Si O O Si O O O O O Si O Si O Si Si Si O O O O O Hf O Hf O O Hf Hf Hf Hf Hf O O O Hf O O O O Hf O Hf O O O O O O O O O O O O O Hf O Hf Hf O Hf Hf O O O O Hf Hf O O O Hf O O Hf O Hf Hf Hf O O O Hf O O O O Hf O O Ce O O O O O O O O Ce Ce Ce", "tags": "111010100110101011000100100011101000011111101111011010101000010100111010111121111111212121222221221212221222122122211111211122211122221122122121111111111111", "positions_angstrom": [[3.402, 4.922, 14.373], [7.254, 9.364, 10.312], [4.842, 5.701, 14.598], [6.634, 8.382, 7.367], [9.026, 5.452, 15.815], [3.826, 2.789, 8.682], [6.364, 8.547, 11.367], [9.465, 2.589, 8.135], [0.504, 2.255, 7.671], [6.981, 1.847, 12.821], [9.2, 3.838, 11.74], [0.215, 10.23, 7.628], [3.312, 9.064, 10.556], [9.564, 5.928, 5.947], [7.09, 0.478, 10.607], [0.152, 10.073, 5.993], [9.481, 1.268, 12.155], [6.081, 3.124, 10.716], [8.408, 1.641, 5.698], [4.251, 2.934, 7.142], [5.741, 6.997, 7.369], [4.667, 1.168, 11.537], [5.97, 5.375, 7.29], [7.142, 5.053, 6.226], [5.957, 4.666, 15.142], [5.689, 0.572, 5.96], [8.088, 7.968, 6.824], [10.138, 7.206, 8.258], [9.954, 7.724, 9.822], [1.58, 10.279, 12.16], [6.094, 4.711, 10.285], [8.391, 1.663, 7.333], [2.487, 5.089, 12.936], [6.766, 9.087, 8.809], [2.854, 0.858, 6.006], [1.548, 0.157, 5.334], [4.211, 0.313, 5.29], [1.505, 0.526, 9.802], [8.802, 5.407, 11.593], [6.617, 7.482, 17.497], [4.774, 5.584, 10.518], [8.829, 2.186, 14.549], [1.006, 2.772, 11.029], [4.683, 4.481, 6.843], [8.393, 1.17, 13.362], [1.825, 9.626, 10.675], [8.721, 5.808, 13.174], [9.312, 2.243, 9.692], [3.076, 2.492, 6.081], [8.211, 0.809, 17.372], [7.302, 5.471, 11.044], [6.43, 4.784, 8.726], [9.77, 6.364, 10.725], [9.149, 4.119, 7.738], [1.423, 9.448, 13.539], [2.651, 0.53, 7.616], [0.819, 8.47, 10.208], [9.586, 7.378, 6.724], [9.504, 0.503, 5.299], [8.792, 3.213, 5.299], [6.974, 1.133, 5.109], [1.027, 4.832, 13.615], [6.045, 9.573, 6.454], [6.201, 1.616, 11.38], [5.433, 1.809, 6.997], [8.686, 4.574, 6.244], [8.794, 8.795, 10.227], [7.409, 9.293, 15.147], [9.95, 2.502, 11.174], [1.196, 0.878, 8.25], [7.386, 2.178, 17.15], [10.424, 8.464, 5.827], [3.092, 0.02, 16.458], [0.428, 8.22, 13.175], [8.54, 7.987, 19.175], [1.398, 6.845, 17.719], [10.222, 1.377, 21.076], [3.391, 3.695, 18.676], [4.502, 6.827, 15.754], [9.797, 0.574, 17.09], [1.247, 0.967, 16.25], [10.198, 3.766, 18.66], [8.547, 6.728, 17.447], [6.616, 9.144, 18.751], [6.722, 5.156, 22.464], [10.409, 5.729, 18.379], [4.974, 9.108, 22.828], [3.038, 3.3, 16.817], [4.974, 7.74, 21.358], [1.498, 2.984, 19.238], [3.218, 3.906, 20.878], [6.722, 6.624, 21.07], [10.226, 3.905, 20.881], [10.222, 5.155, 22.467], [3.22, 1.376, 21.073], [10.184, 9.503, 18.726], [4.97, 3.859, 22.829], [1.475, 9.105, 22.83], [5.019, 10.254, 18.455], [10.221, 6.624, 21.074], [1.646, 2.165, 14.773], [1.474, 3.858, 22.841], [1.472, 1.048, 22.891], [8.472, 1.051, 22.89], [7.384, 10.085, 16.622], [8.469, 6.303, 22.888], [6.729, 3.904, 20.881], [4.973, 1.049, 22.883], [4.919, 7.869, 19.309], [4.973, 2.49, 21.357], [6.73, 9.153, 20.875], [4.746, 6.583, 17.778], [1.472, 7.74, 21.355], [1.471, 6.301, 22.888], [8.473, 7.742, 21.356], [3.145, 9.63, 18.706], [7.997, 4.975, 18.233], [8.621, 2.67, 19.306], [2.922, 5.682, 18.382], [1.43, 8.209, 19.269], [10.222, 10.402, 22.461], [3.978, 8.978, 15.522], [3.161, 3.91, 12.076], [5.286, 4.754, 18.154], [3.224, 6.625, 21.074], [6.725, 10.405, 22.46], [10.224, 9.154, 20.874], [8.21, 0.045, 18.86], [6.793, 3.441, 18.681], [0.294, 3.186, 16.826], [1.472, 2.492, 21.364], [8.474, 2.494, 21.362], [3.222, 10.401, 22.46], [8.478, 3.859, 22.839], [8.129, 10.196, 13.985], [4.976, 2.548, 19.263], [3.221, 5.154, 22.465], [6.726, 1.376, 21.07], [5.301, 6.484, 13.299], [4.974, 6.302, 22.891], [8.476, 9.108, 22.831], [1.686, 3.955, 15.512], [3.222, 9.153, 20.873], [1.405, 0.127, 18.424], [10.195, 6.831, 14.484], [1.312, 6.093, 15.89], [3.183, 8.125, 17.322], [8.264, 7.942, 15.399], [10.266, 8.121, 17.226], [0.802, 10.122, 14.864], [2.643, 6.524, 12.271], [2.929, 8.882, 13.907], [5.813, 9.209, 14.886], [7.9, 4.067, 14.579], [3.123, 2.411, 10.68], [4.484, 7.483, 11.547]]}, "structure_after_r2SCAN": {"cell_angstrom": [10.5, 10.5, 28.0], "elements": "O Si Si Si O O O Si O O O O O O O Si O O Si Si O O Si O O Si O O Si O Si O Si O Si O O O Si O O O O O Si Si O O O Si O O O O Si O O Si O O O O O Si O Si O Si Si Si O O O O O Hf O Hf O O Hf Hf Hf Hf Hf O O O Hf O O O O Hf O Hf O O O O O O O O O O O O O Hf O Hf Hf O Hf Hf O O O O Hf Hf O O O Hf O O Hf O Hf Hf Hf O O O Hf O O O O Hf O O Ce O O O O O O O O Ce Ce Ce", "tags": "111010100110101011000100100011101000011111101111011010101000010100111010111121111111212121222221221212221222122122211111211122211122221122122121111111111111", "positions_angstrom": [[3.702, 5.344, 14.513], [7.37, 9.44, 10.25], [5.143, 6.137, 14.704], [6.634, 8.382, 7.367], [9.376, 6.106, 16.003], [3.826, 2.789, 8.682], [6.567, 8.61, 11.363], [9.465, 2.589, 8.135], [0.504, 2.255, 7.671], [7.151, 1.866, 12.772], [9.469, 4.057, 11.638], [0.215, 10.23, 7.628], [3.444, 9.107, 10.446], [9.564, 5.928, 5.947], [7.188, 0.541, 10.527], [0.152, 10.073, 5.993], [9.752, 1.547, 12.199], [6.205, 3.124, 10.685], [8.408, 1.641, 5.698], [4.251, 2.934, 7.142], [5.741, 6.997, 7.369], [4.789, 1.235, 11.586], [5.97, 5.375, 7.29], [7.142, 5.053, 6.226], [6.285, 5.095, 15.212], [5.689, 0.572, 5.96], [8.088, 7.968, 6.824], [10.138, 7.206, 8.258], [10.038, 7.825, 9.803], [1.894, 10.436, 12.083], [6.205, 4.712, 10.312], [8.391, 1.663, 7.333], [2.749, 5.282, 13.085], [6.766, 9.087, 8.809], [2.854, 0.858, 6.006], [1.548, 0.157, 5.334], [4.211, 0.313, 5.29], [1.526, 0.571, 9.795], [8.875, 5.537, 11.708], [7.073, 8.187, 17.746], [4.846, 5.488, 10.646], [8.947, 2.643, 14.496], [1.18, 2.935, 10.834], [4.683, 4.481, 6.843], [8.622, 1.517, 13.353], [1.969, 9.693, 10.606], [8.881, 5.85, 13.333], [9.359, 2.305, 9.71], [3.076, 2.492, 6.081], [8.732, 1.469, 17.494], [7.38, 5.497, 11.117], [6.43, 4.784, 8.726], [9.765, 6.604, 10.87], [9.149, 4.119, 7.738], [1.812, 9.708, 13.513], [2.651, 0.53, 7.616], [0.937, 8.518, 10.214], [9.586, 7.378, 6.724], [9.504, 0.503, 5.299], [8.792, 3.213, 5.299], [6.974, 1.133, 5.109], [1.293, 5.189, 13.87], [6.045, 9.573, 6.454], [6.33, 1.636, 11.372], [5.433, 1.809, 6.997], [8.686, 4.574, 6.244], [8.926, 8.973, 10.097], [7.887, 9.82, 15.356], [10.128, 2.697, 11.092], [1.196, 0.878, 8.25], [7.926, 2.883, 17.3], [10.424, 8.464, 5.827], [3.644, 0.495, 16.235], [0.742, 8.519, 13.224], [9.018, 8.749, 19.378], [1.861, 7.569, 17.824], [10.703, 2.164, 21.302], [3.825, 4.443, 18.9], [4.896, 7.238, 15.93], [10.32, 1.251, 17.231], [1.766, 1.201, 16.237], [10.618, 4.589, 18.906], [9.047, 7.485, 17.611], [7.098, 9.874, 18.957], [7.203, 5.943, 22.69], [10.834, 6.554, 18.593], [5.454, 9.895, 23.055], [3.436, 4.019, 17.07], [5.454, 8.527, 21.584], [1.928, 3.756, 19.454], [3.698, 4.693, 21.104], [7.202, 7.411, 21.296], [10.706, 4.692, 21.107], [10.702, 5.942, 22.693], [3.701, 2.164, 21.299], [10.714, 10.224, 18.938], [5.45, 4.646, 23.055], [1.955, 9.892, 23.056], [5.506, 11.004, 18.661], [10.702, 7.412, 21.3], [1.916, 2.722, 15.124], [1.955, 4.645, 23.067], [1.952, 1.834, 23.117], [8.952, 1.838, 23.116], [7.881, 10.758, 16.752], [8.949, 7.09, 23.114], [7.21, 4.69, 21.107], [5.454, 1.836, 23.109], [5.332, 8.626, 19.51], [5.453, 3.277, 21.583], [7.21, 9.94, 21.101], [5.213, 7.277, 17.956], [1.952, 8.526, 21.582], [1.952, 7.088, 23.114], [8.953, 8.529, 21.582], [3.715, 10.218, 18.94], [8.439, 5.669, 18.354], [9.072, 3.433, 19.539], [3.364, 6.417, 18.593], [1.931, 8.897, 19.483], [10.703, 11.189, 22.687], [4.418, 9.363, 15.476], [3.233, 3.936, 12.384], [5.751, 5.465, 18.356], [3.704, 7.412, 21.3], [7.205, 11.192, 22.686], [10.705, 9.941, 21.1], [8.686, 0.789, 19.008], [7.255, 4.165, 18.93], [0.463, 4.145, 17.03], [1.952, 3.279, 21.591], [8.955, 3.281, 21.589], [3.702, 11.188, 22.686], [8.958, 4.646, 23.066], [8.595, 10.59, 14.126], [5.445, 3.306, 19.498], [3.702, 5.941, 22.691], [7.206, 2.163, 21.296], [5.49, 6.971, 13.415], [5.454, 7.089, 23.117], [8.956, 9.895, 23.057], [2.005, 4.539, 15.82], [3.702, 9.94, 21.099], [2.014, 0.718, 18.442], [10.484, 7.072, 14.385], [1.634, 6.735, 16.038], [3.682, 8.779, 17.441], [8.764, 8.502, 15.684], [10.773, 8.91, 17.447], [1.244, 10.504, 14.79], [2.854, 6.647, 12.281], [3.299, 9.139, 13.904], [6.305, 9.643, 15.101], [8.274, 4.427, 15.298], [3.29, 2.587, 10.748], [4.672, 7.561, 11.444]]}, "run_times": ["melt and quench of 2 cells with the learned potential PET-MAD, 64 runs (156 atoms): 2,606 to 5,207 s each on 4 vCPUs (AMD EPYC, Intel Xeon).", "r²SCAN relaxation, 128 runs (156 atoms): 310 to 4,120 s each on 16 vCPUs (AMD EPYC, Intel Xeon).", "HSE06 single point, 4 runs (156 atoms): 414 to 1,351 s each on 16 vCPUs (AMD EPYC)."]}